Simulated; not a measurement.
{"formula": "Mn3O4", "space_group": "I4_1/amd", "property": "the elastic constants, and the bulk, shear and Young's moduli", "method": {"name": "small strains, starting from the crystal as relaxed in optB86b-vdW", "program": "VASP 6.6.1", "run_in": "optB86b-vdW", "as_run": ["VASP strained the relaxed crystal, in optB86b-vdW."], "in_general": "The cell is strained slightly along each independent direction, its atoms are relaxed, and the elastic constants are read from the stresses, in the ground state's own method and magnetic order. The moduli are Hill's means for a dense polycrystal at 0 K. They say how a perfect crystal gives at first, and nothing of when it yields or breaks. Our DFT code, VASP or ABINIT gives the forces and stresses, and our own scripts fit the constants to them. Outside our DFT code they also relax the atoms, and they correct VASP's stress for its cutoff."}, "notes": ["VASP strained the relaxed crystal, in optB86b-vdW."], "structure": {"origin_choice": 2, "cell": {"a": 5.73, "c": 9.374}, "sites": [["Mn", "4a", 0, 0.75, 0.125], ["Mn", "8d", 0, 0, 0.5], ["O", "16h", 0, 0.0247, 0.2563]], "relaxed_in": "optB86b-vdW", "starting_structure": "a measured one from the Crystallography Open Database"}, "values": {"bulk_modulus_in_GPa": 131, "shear_modulus_in_GPa": 41, "Young's_modulus_in_GPa": 112}, "notes_on_the_results": {"notes": ["Elastic constants in GPa (atoms relaxed under strains of about 1%, x along a and y in the plane of a and b, averaged over magnetic domains): C₁₁ = 239, C₁₂ = 93.0, C₁₃ = 99.3, C₃₃ = 150, C₄₄ = 42.0, C₆₆ = 24.0.", "A polycrystal, by Hill's mean: bulk modulus 131 GPa, shear modulus 41.2 GPa, Young's modulus 112 GPa, Poisson's ratio 0.36."]}, "run_times": {"this_calculation": ["The learned potential PET-OMat, finite-difference Hessian to precondition DFT's relaxation, 7 runs (14 atoms): 9 to 15 s each on 4 vCPUs (Intel Xeon), summing to 83 s.", "VASP, optB86b-vdW relaxation in a fixed cell for the elastic constants, 7 runs (14 atoms, 7×7×7 k-mesh, spin-polarised): from 11 min (2 steps) to 34 min (4 steps) on 16 vCPUs, summing to 3.0 h.", "Together these used 48 vCPU-hours."]}}